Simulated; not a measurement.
{"formula": "GeSi2As3", "space_group": "C2/m", "property": "point defect", "of": {"defect": "Se on As's site", "site": ["As", "4i", 0.0388, 0, 0.3325]}, "method": {"name": "DD-RSH-CAM supercell at one k-point, with the atoms held where r²SCAN+rVV10 left them after a search in PBEsol, and corrected for its size", "program": "VASP 6.6.1, with our DFT code for the band gap and the permittivities, our DFT code for the step to the valence-band top, and pydefect 0.10.1 for the correction", "known_error": "Seventeen donors' levels were 0.19 eV from measured ones on average, but the six deeper than 0.1 eV were 0.4 off and the worst 1.7. Any check of this hybrid's levels against measurement, here or in the notes, used r²SCAN's step from the supercell's highest filled level to the valence-band top. None was repeated with the hybrid's own step, which is used here. That step is calculated in our DFT code, and is taken to be the same in VASP."}, "notes": ["Only the nearest neighbours are listed, so longer bonds may be left out."], "caution": "Some of these results are doubtful; see the notes after them.", "values": {"host_band_gap_eV": 1.29, "stable_charges": [1, 0, -1], "transition_levels": [{"charges": "+1/0", "above_valence_band_eV": 1.18, "below_conduction_band_eV": 0.11}, {"charges": "0/-1", "above_valence_band_eV": 1.23, "below_conduction_band_eV": 0.06}]}, "structure": {"cell": {"a": 16.132, "b": 3.707, "c": 9.63, "beta": 105.05}, "sites": [["Ge", "4i", 0.0682, 0, 0.0923], ["Si", "4i", 0.262, 0, 0.7066], ["Si", "4i", 0.3683, 0, 0.582], ["As", "4i", 0.0388, 0, 0.3325], ["As", "4i", 0.3344, 0, 0.3269], ["As", "4i", 0.3426, 0, 0.9507]], "relaxed_in": "r²SCAN+rVV10", "starting_structure": "a calculated one from the Open Quantum Materials Database"}, "ground_state": {"method": "r²SCAN+rVV10", "program": "our DFT code", "energy_above_hull_meV_per_atom": 0, "magnetic_order": "none"}, "notes_on_the_results": {"notes": ["Charges from +1 to −1 were calculated, in a supercell of 48 atoms whose images lie 9.8 Å apart. There, at one mean-value k-point, away from Γ, VASP relaxed eleven defect structures with PBEsol, and then, with r²SCAN+rVV10, the best at each charge that the defect held. A relaxation stops, often at its first step in the second functional, once it is predicted to gain under 4 meV more in the first or 8 meV in the second, and that gain is counted. One that runs out of steps may have up to 50 meV left. The size correction (after Kumagai and Oba) uses a static permittivity of 8.8 to 12.5 by axis. Of three sites it is on the one that is lowest at a charge of +1, by 0.02 and 0.04 eV in PBEsol. Its other charges were started only there, and on another site its levels may differ.", "VASP then ran DD-RSH-CAM on three of the defect's structures and on the perfect cell, with the atoms held. Those are the states that were stable in r²SCAN or might become so, and the hybrid hasn't tested any other charge. The valence-band top is the perfect cell's highest level, moved by DD-RSH-CAM's own step from its k-point to the true top, and the gap of 1.3 eV is DD-RSH-CAM's by our DFT code. The step from the perfect cell's highest filled level to the valence-band top is 0.33 eV, by two DD-RSH-CAM runs in our DFT code on r²SCAN+rVV10's structures: the perfect supercell at its one k-point, and the crystal's own cell on a k-mesh. Having only one k-point shifts that level, usually downwards through the exact exchange, and counting the step from it cancels that error. DD-RSH-CAM's share of exact exchange falls from 100% at short range to 10% at long range, which is the inverse of the crystal's electronic permittivity, and is half way between at 0.4 Å.", "As the Fermi level rises through the gap, the defect's charge goes from +1 to 0, then −1. (+1/0) lies 1.18 eV above the valence-band top and 0.11 eV below the conduction-band bottom. (0/−1) lies 1.23 eV above the valence-band top and 0.06 eV below the conduction-band bottom.", "Counting from the valence-band top, the study from r²SCAN+rVV10's energies, in HSE06's gap of 1.3 eV, has (+1/0) at 1.01 eV; (0/−1) at 1.13 eV. That puts (+1/0) 0.24 eV and (0/−1) 0.12 eV below HSE06's conduction-band bottom.", "At a charge of +1, it has 2 Si at 2.42 Å and 1 Ge at 2.57 Å, where As had 2 Si at 2.39 Å and 1 Ge at 2.48 Å. At a charge of 0, with one unpaired electron and 56% of the atoms' spin on one Ge and one Se, it has 2 Si at 2.36 to 2.39 Å and 1 Ge at 2.86 Å, where As had 2 Si at 2.39 Å and 1 Ge at 2.48 Å. At a charge of −1, it has 2 Si at 2.30 to 2.43 Å, where As had 2 Si at 2.39 Å and 1 Ge at 2.48 Å (of which 1 Ge is now 3.03 Å away), and lies 0.6 Å off the site.", "The charge 0 is stable by only 0.03 eV, which is within this method's error, so it may not be stable at all. The level (0/−1) lies so near the conduction-band bottom that the charge −1 may not be stable.", "The remaining notes are on the crystal's structure and ground state.", "At its size, the gap in r²SCAN+rVV10 is typically 20 to 40% too narrow, by our tests, and can be under half the real one."]}, "run_times": {"this_property": ["Our DFT code, r²SCAN DFPT permittivity and Born charges with their ground state (12 atoms, 96 k-points, further k-points of its own for the field's response): 91 s on 16 vCPUs (AMD EPYC).", "Our DFT code, RPA@r²SCAN dielectric matrix at one q-point with its ground state (12 atoms, 3 k-points, 1,160 empty bands, 150 eV screening cutoff): 19 s on 16 vCPUs (AMD EPYC).", "Our DFT code, DD-RSH-CAM single point (12 atoms, 60 k-points): 1.7 min on 16 vCPUs (AMD EPYC).", "Our DFT code, DD-RSH-CAM's screened stand-in single point with band energies (12 atoms, 60 k-points, bands at 4 k-points): 2.4 min on 16 vCPUs (AMD EPYC).", "Our DFT code, r²SCAN single point, 2 runs (12 atoms): 7 s (36 k-points) and 13 s (144 k-points) on 4 vCPUs (AMD EPYC).", "Our DFT code, r²SCAN single point with band energies (12 atoms, 36 k-points, bands at 90 k-points): 5 s on 16 vCPUs (AMD EPYC).", "Our DFT code, r²SCAN single point with band energies, 2 runs (12 atoms, 36 k-points): 13 s (bands at 32 k-points) and 16 s (bands at 45 k-points) on 4 vCPUs (AMD EPYC).", "Our DFT code, HSE06 single point with band energies (12 atoms, 60 k-points, bands at 4 k-points): 2.5 min on 16 vCPUs (AMD EPYC).", "Our DFT code, r²SCAN single point with band energies (12 atoms, 81 k-points, bands at 4 k-points): 12 s on 4 vCPUs (AMD EPYC).", "Our DFT code, r²SCAN DFPT Γ-point phonons, permittivity and Born charges with their ground state (12 atoms, 96 k-points, further k-points of its own for the field's response): 1.9 min on 16 vCPUs (AMD EPYC).", "pydefect, finite-size charge corrections, 12 runs: 2 to 4 s each on 4 vCPUs (Intel Xeon), summing to 30 s.", "Our DFT code, DD-RSH-CAM single point of the perfect supercell for the step to the valence-band top (48 atoms, 1 k-point): 16 s on 16 vCPUs (Intel Xeon).", "Our DFT code, DD-RSH-CAM single point with band edges for the step to the valence-band top (12 atoms, 84 k-points): 22 s on 16 vCPUs (Intel Xeon).", "Its runs, timed or not, include those on the perfect crystal, and the semilocal search for the defect's structures."]}}